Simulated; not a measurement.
{"formula": "NaNpSnBr6", "space_group": "P-31c", "property": "Bader charges", "method": {"name": "r²SCAN+U (U = 1 eV on Np), with Bader's analysis of the density", "program": "our DFT code", "known_error": "In our tests on over 100 crystals, our DFT code's and VASP's mean charges of an element differed by 0.01 e in the median, and by about 0.3 e at most, in perchlorates, where our DFT code's match a calculation with all the electrons."}, "notes": ["A Bader charge is not an oxidation state: in a salt it's usually smaller, and in an alloy it also counts how the atoms share the space.", "Our own script averages the atoms' charges, and gives any maximum of the density on a bond between two like atoms of a non-metal or metalloid to those atoms.", "The values leave out spin–orbit coupling.", "The remaining notes are on the crystal's structure and ground state.", "The ground state's moments on neptunium are the spins alone, without the orbital moments that spin–orbit coupling brings. The real moments on neptunium, and their order, may be quite different, or they may vanish.", "With spin–orbit coupling a gap in r²SCAN+U is usually too narrow, so it needn't be nearer the real one than the gap without.", "r²SCAN+U can choose the wrong magnetic order, or give one to a crystal that really has none."], "caution": "The crystal's structure or ground state is in some doubt; see the notes after the results.", "values": {"mean_charges_e": {"Na": 0.88, "Np": 2.0, "Sn": 1.26, "Br": -0.69}, "mean_basin_volumes_Å3": {"Na": 9.7, "Np": 22.3, "Sn": 24.3, "Br": 41.4}}, "structure": {"cell": {"a": 7.344, "c": 13.192}, "sites": [["Na", "2c", "1/3", "2/3", 0.25], ["Np", "2d", "2/3", "1/3", 0.25], ["Sn", "2b", 0, 0, 0], ["Br", "12i", 0.0052, 0.3448, 0.6239]], "relaxed_in": "r²SCAN+U (U = 1 eV on Np)", "starting_structure": "a calculated one from the Alexandria database"}, "ground_state": {"method": "r²SCAN+U", "program": "our DFT code", "energy_above_hull_meV_per_atom": 42, "magnetic_order": "ferromagnetic", "kind_of_order_is_decided_in_this_method": false}, "notes_on_the_results": {"notes": ["The remaining notes are on the crystal's structure and ground state.", "The magnetic order is undecided, since the lowest states are too close to rank with confidence. The spins lie 7.3 Å or more apart and hardly couple, so they would be paramagnetic at all but the lowest temperatures.", "The gap depends on the order: in r²SCAN+U and on the same k-points, another state, with opposed spins and no net moment, has a gap that is 0.11 eV wider."]}, "run_times": {"this_property": ["Our DFT code, r²SCAN+U single point with Bader charges (18 atoms, 75 k-points, spin-polarised): 46 s on 16 vCPUs (Intel Xeon)."]}}